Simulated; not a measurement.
{"formula": "Mg2CrNb2O8", "space_group": "C2/c", "property": "electric field gradients and quadrupole couplings", "method": {"name": "r²SCAN+U (U = 1 eV on Cr)", "program": "dft", "known_error": "In our tests on 74 crystals, none a known magnet or with a U, 83 quadrupole couplings lay typically 10% from the measured ones, but small ones can be far off, and in four salts with nearly degenerate d orbitals Fe's Mössbauer splittings were mostly 1.6 to 3 times too large."}, "notes": ["The gradients are for atoms at rest. Vzz is the tensor's principal value of largest size. A coupling is the size of eQVzz/h, for the isotope's tabulated quadrupole moment Q (Stone, IAEA, INDC(NDS)-0833, 2021). A site's number counts its element's sites in the structure's order.", "The gradients are those of the magnetic state, whose order, uneven filling of the orbitals or slight distortion can give a site a gradient or an asymmetry that the structure's symmetry forbids. Where it makes a site's atoms differ, the largest is given. An NQR line leaves out the hyperfine field of that order, which would split it.", "The remaining notes are on the crystal's structure and ground state.", "In our tests on oxides, the gap in r²SCAN with a U missed measured ones by 0.5 eV on average, and was about as often too wide as too narrow.", "r²SCAN+U can choose the wrong magnetic order, or give one to a crystal that really has none."], "caution": "The crystal's structure or ground state is in some doubt; see the notes after the results.", "structure": {"cell": {"a": 19.036, "b": 5.975, "c": 5.13, "beta": 90.6}, "sites": [["Mg", "8f", 0.2291, 0.1407, 0.2468], ["Cr", "4e", 0, 0.1491, 0.25], ["Nb", "8f", 0.1167, 0.3349, 0.7414], ["O", "8f", 0.0583, 0.1323, 0.5774], ["O", "8f", 0.0719, 0.3882, 0.0745], ["O", "8f", 0.1878, 0.3969, 0.4528], ["O", "8f", 0.1909, 0.1451, 0.8816]], "relaxed_in": "r²SCAN+U (U = 1 eV on Cr)", "starting_structure": "a calculated one from the Materials Project"}, "values": {"sites": {"Mg": {"Vzz_1e21_V_per_m2": 1.44, "asymmetry": 0.53, "isotope": "25Mg", "quadrupole_coupling_size_MHz": 6.92, "highest_NQR_line_MHz": 1.98}, "Cr": {"Vzz_1e21_V_per_m2": 6.8, "asymmetry": 0.0, "isotope": "53Cr", "quadrupole_coupling_size_MHz": 24.7, "highest_NQR_line_MHz": 12.3}, "Nb": {"Vzz_1e21_V_per_m2": 6.89, "asymmetry": 0.26, "Vzz_axis": "at 27° to its shortest bond (to O)", "isotope": "93Nb", "quadrupole_coupling_size_MHz": 53.3, "highest_NQR_line_MHz": 8.84}, "O1": {"Vzz_1e21_V_per_m2": -1.96, "asymmetry": 0.59, "isotope": "17O", "quadrupole_coupling_size_MHz": 1.21, "highest_NQR_line_MHz": 0.343}, "O2": {"Vzz_1e21_V_per_m2": 2.93, "asymmetry": 0.55, "isotope": "17O", "quadrupole_coupling_size_MHz": 1.81, "highest_NQR_line_MHz": 0.516}, "O3": {"Vzz_1e21_V_per_m2": -2.38, "asymmetry": 0.42, "isotope": "17O", "quadrupole_coupling_size_MHz": 1.47, "highest_NQR_line_MHz": 0.427}, "O4": {"Vzz_1e21_V_per_m2": 1.89, "asymmetry": 0.44, "isotope": "17O", "quadrupole_coupling_size_MHz": 1.17, "highest_NQR_line_MHz": 0.339}}}, "ground_state": {"method": "r²SCAN+U", "program": "dft", "energy_above_hull_meV_per_atom": 61, "magnetic_order": "antiferromagnetic"}, "notes_on_the_results": {"notes": ["By Löwdin's projections, Nb's d orbitals hold 3.07 electrons, and dxy + dx²−y² − (dxz + dyz)/2 − dz² is −0.01, with z along the axis of Vzz. These counts move charge from anions to cations, so they compare only between sites with like neighbours, and to about 0.03 electron. A positive imbalance makes Vzz more positive, but uneven p orbitals, which aren't counted, often outweigh it.", "The remaining notes are on the crystal's structure and ground state.", "The crystal's relaxation began in space group Cc with 26 atoms in the primitive cell, and ended within 0.03 Å of the higher symmetry of space group C2/c.", "The electrons with a U may settle in several states, and this is the lowest that a search found in this cell."]}, "run_times": {"this_property": ["r²SCAN+U single point with electric field gradients (26 atoms, 128 k-points, spin-polarised): 79 s on 16 vCPUs (AMD EPYC).", "r²SCAN+U single point (26 atoms, 128 k-points, spin-polarised): 99 s on 16 vCPUs (AMD EPYC).", "Together these used 47 vCPU-minutes."]}}